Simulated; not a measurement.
{"formula": "Pd2InSn", "space_group": "Imma", "property": "orbital make-up of the electronic states", "method": {"name": "r²SCAN, with Löwdin's projections of the states", "program": "our DFT code", "known_error": "In our tests on 61 crystals, our DFT code and VASP agreed within 0.05 eV on a centre and 1 point on a share nine times in ten, but another choice of orbitals often changes a share by 10 to 60% of itself, and typically moves a centre by 0.1 eV, or by 0.3 for an early metal's d and 0.7 for a metal's p."}, "notes": ["Our DFT code projects the states on free atoms' orbitals, made orthogonal by Löwdin's method, and our own script averages over energy, so counts and shares are approximate.", "A shell's centre is the mean energy of the middle 80% of its filled states, over all its element's atoms, and its marks are the means around their 10% and 90% points. Its count includes its share of the bonds, so a formally empty shell has one too.", "Energies are from the Fermi level, and states are counted down to −12 eV, or −17 for In 5s, In 5p, Sn 5s and Sn 5p. A shell may have gaps between its marks, so its centre is a mean and needn't be a level. Weight in a distant band can pull a mark far out, and the centre too.", "Densities of states are of both spins, and are converged to about 5%, except beside narrow peaks and in dips. Those at the Fermi level are averaged over about 0.1 eV, so beside a steep edge they take in its tail.", "The rest of the states lies in shells that aren't named, such as most elements' outer s, or in no orbital, as between the atoms. Most metals' empty p shells aren't projected on, so their neighbours' counts and shares take in part of that weight.", "These states are calculated without spin–orbit coupling, which would split In 5p and Sn 5p."], "structure": {"cell": {"a": 5.191, "b": 5.185, "c": 11.122}, "sites": [["Pd", "4e", 0, 0.25, 0.0783], ["Pd", "4e", 0, 0.25, 0.5795], ["In", "4e", 0, 0.25, 0.3337], ["Sn", "4e", 0, 0.25, 0.8365]], "relaxed_in": "r²SCAN", "starting_structure": "a calculated one from the Alexandria database"}, "values": {"filled_shells": {"Pd 4d": {"electrons_per_atom": 9.4, "centre_eV": -3.06, "lower_mark_eV": -4.6, "upper_mark_eV": -1.8}, "In 5s": {"electrons_per_atom": 1.2, "centre_eV": -5.56, "lower_mark_eV": -8.4, "upper_mark_eV": -1.0}, "In 5p": {"electrons_per_atom": 1.9, "centre_eV": -3.51, "lower_mark_eV": -8.2, "upper_mark_eV": -0.6}, "Sn 5s": {"electrons_per_atom": 1.4, "centre_eV": -7.25, "lower_mark_eV": -9.9, "upper_mark_eV": -1.4}, "Sn 5p": {"electrons_per_atom": 2.5, "centre_eV": -3.46, "lower_mark_eV": -7.1, "upper_mark_eV": -0.6}}, "states_at_the_fermi_level_per_eV_per_atom": 0.28, "mean_states_per_eV_per_atom_in_ranges_from_the_fermi_level": {"−1.5 to 0 eV": 0.47, "−0.3 to 0 eV": 0.31, "0 to 0.3 eV": 0.21, "0 to 1.5 eV": 0.24}, "shares_at_the_fermi_level_percent": {"Sn 5p": 31, "Pd 4d": 24, "In 5p": 23, "In 5s": 9, "Sn 5s": 5, "the rest": 9}, "states_at_the_fermi_level_per_eV_per_atom_of_its_element": {"Pd 4d": 0.13, "In 5s": 0.1, "In 5p": 0.25, "Sn 5s": 0.054, "Sn 5p": 0.34}}, "ground_state": {"method": "r²SCAN", "program": "our DFT code", "energy_above_hull_meV_per_atom": 69, "magnetic_order": "none"}, "notes_on_the_results": {"notes": ["Within 1.5 eV of the Fermi level the density of states, per eV and atom and averaged over about 0.1 eV, is highest (0.66) at the lower end of that range. Within 1.5 eV of the Fermi level it is lowest (0.18) at +0.25 eV.", "The remaining notes are on the crystal's structure and ground state.", "Another structure of this formula, one from Alexandria in space group P2_1/c, lies 45 meV per atom below the crystal."]}, "run_times": {"this_property": ["Our DFT code, r²SCAN single point with density of states (8 atoms, 8×8×8 k-mesh, 14×14×14 k-mesh for the density of states): 45 s on 16 vCPUs (Intel Xeon)."]}}